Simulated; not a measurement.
{"formula": "Zr6C2N", "space_group": "P4_2/mnm", "property": "optical response and colour of a metal", "method": {"name": "r²SCAN", "program": "dft", "known_error": "In our tests on 21 metals, its reflectance near 633 nm missed the measured one by 4 percentage points in the median, but by 19 to 28 in copper, TiN and AuAl₂, and in an earlier test by 38 in VN."}, "notes": ["The spectrum is that of independent particles, without local fields or spin–orbit coupling. The free electrons' damping isn't calculated, but taken as 0.1 eV. The transitions between bands are smeared by 0.1 eV, and their lifetimes, which would smooth peaks and dips, are left out.", "A reflectance is a flat surface's at normal incidence, and the colour is that of its mirror reflection in daylight. They and ε are means over polarisations. The film is free-standing and has that mean ε, and the sunlight is AM1.5G. The sphere is far smaller than the wavelength, and a value for a range is a mean over photon energy.", "The lowest plasmon is taken as the first energy at which ε₁ rises through zero with an ε₂ under 2, or under 5 if that zero is sharp. The strongest peak of energy loss can lie far higher. Over 8 eV ε₁ often grazes zero, so the plasmon can be many eV wide, and another zero could have counted. Its energy hasn't been tested against measurement."], "structure": {"cell": {"a": 5.473, "c": 10.111}, "sites": [["Zr", "4f", 0.2971, 0.2971, 0], ["Zr", "8j", 0.2981, 0.2981, 0.3357], ["C", "4e", 0, 0, 0.3325], ["N", "2a", 0, 0, 0]], "relaxed_in": "r²SCAN", "starting_structure": "a calculated one from the Alexandria database"}, "values": {"unscreened_plasma_energy_of_free_electrons_eV": 3.59, "least_unscreened_plasma_energy_over_polarisations_eV": 3.4, "polarisation_of_plasmon_and_onset": "along c", "lowest_plasmon_eV": 17.18, "interband_onset_eV": null, "reflectance_percent": {"450 nm": 38, "550 nm": 40, "633 nm": 42, "650 nm": 42}, "permittivity_at_633_nm": {"ε1": 3.2, "ε2": 13}, "interband_ε2": {"0.5 eV": 27, "0.75 eV": 27, "1 eV": 20, "1.25 eV": 17, "1.5 eV": 15, "2 eV": 12, "3 eV": 10, "5 eV": 9.2}, "colour_CIELAB": {"L*": 70, "a*": 0, "b*": 2, "C*": 2}, "sunlight_absorbed_by_an_opaque_piece_percent": 52, "daylight_through_a_10_nm_film_percent": 36, "width_of_hyperbolic_range_eV": 0.0, "absorption_of_a_small_sphere_in_water_um2_per_um3": {"400 to 700 nm": 16, "700 to 1350 nm": 8.2}, "mean_interband_ε2_from_800_to_2500_nm": 21}, "ground_state": {"method": "r²SCAN", "program": "dft", "energy_above_hull_meV_per_atom": 52, "magnetic_order": "none"}, "notes_on_the_results": {"notes": ["The free electrons' plasma energy is 3.59 eV (3.4 across c and 3.9 along c). The plasmon is given for light polarised along c, where the crystal conducts best. That polarisation's ε₁ first rises through zero at 1.74 eV, but with an ε₂ of 9.3 that is too damped to count as a plasmon. The lowest zero that is sharp, or has little loss, is the plasmon at 17.18 eV.", "For light polarised along c, the ε₂ of the transitions between bands is already over 1 at 0.3 eV, the lowest energy that is looked at, so no onset is given. A clear window, in which it stays under 1 just above the plasmon, is looked for only where the plasmon lies under 5 eV.", "At 633 nm, by axis, ε is 3.8 + 15i across c and 1.9 + 7.7i along c. Depending on the polarisation, it reflects 46% across c and 34% along c, a contrast of 12 points.", "The absorption of a small sphere of it in water has no strong, clear peak between 0.5 and 5 eV, but rises to 44 μm² per μm³ by 5 eV. The sphere's plasmon needs ε₁ near −3.5 and a small ε₂.", "From 1.09 eV to 1.74 eV, ε₁ is negative for one polarisation and positive for another, and that is the widest of several such stretches. But to count as hyperbolic it has to be larger in size than ε₂ in both, and no such range is 0.05 eV wide. Within that stretch it comes nearest at 1.36 eV, where ε is 3.9 + 18i across c and −4.4 + 14i along c."]}, "run_times": {"this_property": ["r²SCAN single point with independent-particle optics (18 atoms, 192 k-points, 150 empty bands): 73 min on 4 vCPUs (AMD EPYC)."]}}